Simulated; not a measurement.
{"formula": "Ti5Ir4Cu", "space_group": "P4/mmm", "property": "electric field gradients and quadrupole couplings", "method": {"name": "r²SCAN", "program": "dft", "known_error": "These runs use's own PAW data, which differ from the ground state's."}, "notes": ["The gradients are for atoms at rest. Vzz is the tensor's principal value of largest size. A coupling is the size of eQVzz/h, for the isotope's tabulated quadrupole moment Q (Stone, IAEA, INDC(NDS)-0833, 2021). A site's number counts its element's sites in the structure's order.", "Spin–orbit coupling is left out, which can move the gradients at and beside Ir. In our tests it moved some heavy elements' by next to nothing, and Bi's in Bi₂Se₃ by over half."], "caution": "Some of these results are doubtful; see the notes after them.", "values": {"sites": {"Ti1": {"Vzz_1e21_V_per_m2": 0.49, "asymmetry": 0.0, "isotope": "49Ti", "quadrupole_coupling_size_MHz": 2.92, "highest_NQR_line_MHz": 0.625}, "Ti2": {"Vzz_1e21_V_per_m2": 0.42, "asymmetry": 0.0, "isotope": "49Ti", "quadrupole_coupling_size_MHz": 2.48, "highest_NQR_line_MHz": 0.532}, "Ti3": {"Vzz_1e21_V_per_m2": -0.83, "asymmetry": 0.0, "isotope": "49Ti", "quadrupole_coupling_size_MHz": 4.93, "highest_NQR_line_MHz": 1.06}, "Ir1": {"Vzz_1e21_V_per_m2": -7.95, "asymmetry": 0.0, "Vzz_axis": "along c (towards a neighbouring Ir)", "isotope": "191Ir", "quadrupole_coupling_size_MHz": 157, "highest_NQR_line_MHz": 78.4}, "Ir2": {"Vzz_1e21_V_per_m2": -9.94, "asymmetry": 0.0, "Vzz_axis": "along c", "isotope": "191Ir", "quadrupole_coupling_size_MHz": 196, "highest_NQR_line_MHz": 98.0}, "Cu": {"Vzz_1e21_V_per_m2": 1.49, "asymmetry": 0.0, "isotope": "63Cu", "quadrupole_coupling_size_MHz": 7.95, "highest_NQR_line_MHz": 3.98}}}, "structure": {"cell": {"a": 3.136, "c": 15.041}, "sites": [["Ti", "1a", 0, 0, 0], ["Ti", "2g", 0, 0, 0.2006], ["Ti", "2g", 0, 0, 0.4023], ["Ir", "2h", 0.5, 0.5, 0.0991], ["Ir", "2h", 0.5, 0.5, 0.2996], ["Cu", "1d", 0.5, 0.5, 0.5]], "relaxed_in": "r²SCAN", "starting_structure": "a calculated one from the Alexandria database"}, "ground_state": {"method": "r²SCAN", "program": "dft", "energy_above_hull_meV_per_atom": 88, "magnetic_order": "none"}, "notes_on_the_results": {"notes": ["By Löwdin's projections in the DFT code, Ir1's d orbitals hold 8.02 electrons, and dxy + dx²−y² − (dxz + dyz)/2 − dz² is +0.05, with z along the axis of Vzz; Ir2's d orbitals hold 8.02 electrons, and dxy + dx²−y² − (dxz + dyz)/2 − dz² is +0.03, with z along the axis of Vzz. These counts move charge from anions to cations, so they compare only between sites with like neighbours, and to about 0.03 electron. A positive imbalance makes Vzz more positive, but uneven p orbitals, which aren't counted, often outweigh it.", "The gradient at Ir1 and Ir2 is less sure than the known error says.", "At Ti1, Ti2, Ti3 and Cu, a coarser mesh of k-points may change the gradient by up to a quarter, or by 0.04 × 10²¹ V/m² where it is small.", "The remaining notes are on the crystal's structure and ground state.", "Started from a learned potential's guess instead, DFT relaxes the crystal into another form, with space group P4/mmm and 14.77 Å³ per atom, which is 45 meV per atom lower, and which the energy above the hull doesn't count."]}, "run_times": {"this_property": ["r²SCAN single point with electric field gradients (10 atoms, 2,704 k-points): 43 s on 4 vCPUs (Intel Xeon).", "r²SCAN single point with electric field gradients on a coarser k-mesh as a check (10 atoms, 1,176 k-points): 76 s on 4 vCPUs (Intel Xeon).", "r²SCAN single point (10 atoms, 576 k-points): 23 s on 4 vCPUs (Intel Xeon).", "Together these used 9.5 vCPU-minutes."]}}